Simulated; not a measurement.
{"formula": "MnPtSn", "space_group": "F-43m", "property": "relaxed structure and ground state", "method": {"name": "PBE", "program": "VASP 6.6.1", "in_general": "The crystal is relaxed with density functional theory in VASP, a plane-wave PAW code, using PBE, a GGA functional, with spin. DFT starts from a learned potential's guess (PET-MAD or PET-OMat) where that lies near the starting structure, and from the starting structure too where the guess goes far. A few collinear magnetic orders are tried wherever a moment survives, and the relaxation keeps the starting symmetry unless such an order lowers it. All this is at 0 K, for perfectly ordered crystals, without zero-point energy, spin–orbit coupling, a Hubbard U or long-range dispersion forces. VASP gives the energies, forces and stresses, and our own optimiser moves the atoms and the cell, with the stress corrected for the finite cutoff."}, "values": {"volume_Å3_per_atom": 20.01, "density_g_per_cm3": 10.2, "formation_energy_eV_per_atom": -0.306, "band_gap_eV": 0.0, "magnetic_order": "ferromagnetic", "net_spin_moment_μB_per_formula_unit": 3.65, "largest_atomic_spin_moment_μB": 3.74}, "structure": {"cell": {"a": 6.216}, "sites": [["Mn", "4a", 0, 0, 0], ["Pt", "4c", 0.25, 0.25, 0.25], ["Sn", "4b", 0.5, 0.5, 0.5]], "relaxed_in": "PBE", "starting_structure": "a measured one from the Crystallography Open Database", "before_relaxation": {"space_group": "F-43m", "cell": {"a": 6.263}, "sites": [["Mn", "4a", 0, 0, 0], ["Pt", "4c", 0.25, 0.25, 0.25], ["Sn", "4b", 0.5, 0.5, 0.5]]}}, "measured": ["Measured at an unlisted temperature: a = 6.263 Å (Masumoto and Watanabe, Transactions of the Japan Institute of Metals, 1973; COD 1522488). The relaxed volume is 2.2% smaller."], "notes_on_the_results": {"notes": ["Relaxed MnPtSn: space group F-43m, 3 atoms in the primitive cell, 20.01 Å³ per atom, 10.20 g/cm³", "Neighbours: Mn has 4 Pt at 2.69 Å and 6 Sn at 3.11 Å. Pt has 4 Mn at 2.69 Å and 4 Sn at 2.69 Å. Sn has 4 Pt at 2.69 Å and 6 Mn at 3.11 Å.", "Formation energy: −0.306 eV per atom, from α-Mn (space group I-43m, taken as ferrimagnetic, unlike the real metal), fcc Pt (space group Fm-3m) and grey Sn (space group Fd-3m).", "Magnetism: ferromagnetic, with a net moment of 3.65 μB per formula unit (μ₀M = 0.709 T). The moments within atomic spheres, whose radii are about 0.4 of each atom's shortest bond and so grow with it, are Mn 3.74, Pt 0.04, Sn −0.09 μB.", "This is the lowest state found from five collinear starts. On the structure relaxed from parallel spins, rougher runs with fewer k-points give the states these energies in meV per Mn, by the share of Mn–Mn pairs that are opposed: parallel, 0; 1/4 at 4.40 Å and half at 6.23 Å, +16.5; half at 4.40 Å and all at 6.23 Å, +56; 2/3 at 4.40 Å and 1/3 at 6.23 Å, +74. With each relaxed and with the full k-points, the best other state of short period lies 56 meV per Mn higher. An order that turns over less often, as with two layers up and two down, or unevenly, as with one spin in four, lies closer to parallel spins, at +23 meV per Mn with the full k-points, but isn't counted as the best other state. The list leaves out further states, from +95 up.", "Band gap (PBE): none, so it is a metal. The density of states at the Fermi level, averaged over about 0.1 eV, is 0.67 per eV per atom. Its spin polarisation is 27%, in favour of the minority spin."]}, "run_times": {"this_calculation": ["VASP, PBE single point, 10 runs (spin-polarised): from 17 s (3 atoms, 7×7×7 k-mesh, light settings) to 6.8 min (12 atoms, 432 k-points) on 16 vCPUs, summing to 17 min.", "The learned potential PET-OMat, finite-difference Hessian to precondition DFT's relaxation, 5 runs: from 11 s (3 atoms) to 15 s (12 atoms) on 4 vCPUs (AMD EPYC), summing to 67 s.", "VASP, PBE relaxation, 5 runs (spin-polarised): from 83 s (3 atoms, 12×12×12 k-mesh, 2 steps) to 9.9 min (12 atoms, 432 k-points, 2 steps) on 16 vCPUs, summing to 20 min.", "VASP, PBE single point with band energies (3 atoms, 12×12×12 k-mesh, bands at 72 k-points, spin-polarised): 55 s on 16 vCPUs (AMD EPYC).", "Together these used 10 vCPU-hours."]}}